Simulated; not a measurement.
{"formula": "NaNd4N2I7", "space_group": "Pna2_1", "property": "band gap", "method": {"name": "HSE06, without phonons or spin–orbit coupling, but for the values that name the coupling", "program": "our DFT code", "known_error": "In our tests on six semiconductors with 4f electrons in the core, HSE06's gap was narrower than the measured one, mostly an edge of absorption, by 0.35 eV on average and by up to 0.6."}, "notes": ["HSE06's band edges were sought on its k-mesh, at points where the ground state's bands lie at or near their edges, and where its own levels pointed to a narrower gap. So a place that symmetry doesn't fix is usually taken from those bands, and is only rough.", "Real 4f levels can lie within the gap, and absorb light below it.", "Coordinates of k are in the reciprocal axes of the conventional cell.", "The remaining notes are on the crystal's structure and ground state.", "Nd is calculated as trivalent, with its 4f electrons held in the core, so their moment and levels are left out. Its PAW file is pslibrary's, regenerated with an added f projector that was set by agreement with VASP.", "The ground state's values with spin–orbit coupling are our DFT code's without it, plus the changes that VASP finds in r²SCAN, since our DFT code can't add it with our PAW files that hold 4f electrons in the core."], "caution": "The crystal's structure or ground state is in some doubt; see the notes after the results.", "values": {"band_gap_eV": 3.59, "gap_type": "indirect, but nearly direct", "valence_top_at": "Γ", "conduction_bottom_at": "near k = (0, 0.33, 0)", "least_direct_gap_eV": 3.6, "least_direct_gap_at": "Γ", "band_gap_with_spin_orbit_eV": 3.42, "least_direct_gap_with_spin_orbit_eV": 3.43}, "structure": {"cell": {"a": 13.99, "b": 10.817, "c": 12.041}, "sites": [["Na", "4a", 0.0985, 0.0534, 0], ["Nd", "4a", 0.0851, 0.3724, 0.3316], ["Nd", "4a", 0.0867, 0.623, 0.5666], ["Nd", "4a", 0.0905, 0.395, 0.8122], ["Nd", "4a", 0.102, 0.5925, 0.0758], ["N", "4a", 0.0031, 0.4869, 0.1968], ["N", "4a", 0.0038, 0.498, 0.9464], ["I", "4a", 0.0149, 0.8546, 0.7071], ["I", "4a", 0.0281, 0.1789, 0.537], ["I", "4a", 0.0518, 0.8218, 0.3591], ["I", "4a", 0.2086, 0.3145, 0.049], ["I", "4a", 0.2283, 0.6396, 0.8447], ["I", "4a", 0.2375, 0.4006, 0.5899], ["I", "4a", 0.2537, 0.5697, 0.2898]], "relaxed_in": "r²SCAN+rVV10", "starting_structure": "a calculated one from the Materials Project"}, "ground_state": {"method": "r²SCAN+rVV10", "program": "our DFT code", "energy_above_hull_meV_per_atom": 0, "band_gap_eV": 3.01, "band_gap_with_spin_orbit_eV": 2.83, "magnetic_order_without_4f_moments": "none"}, "notes_on_the_results": {"notes": ["At their nearest, the two edges' k-points lie 0.19 Å⁻¹ apart.", "The gap with spin–orbit coupling is HSE06's, less the 0.17 eV that the coupling takes from the gap in VASP's r²SCAN on this structure. That is only an estimate, and may be too wide, since VASP's band edges weren't searched for. The least direct gap with it is estimated in the same way. The coupling can't be added in our DFT code, since our PAW files with 4f electrons in the core are only scalar-relativistic.", "The remaining notes are on the crystal's structure and ground state.", "The ground state's band edges weren't searched for again with spin–orbit coupling, so its gap with that may be too wide."]}, "run_times": {"this_property": ["Our DFT code, HSE06 single point with band energies (56 atoms, 2 k-points, bands at 1 k-point): 34 min on 32 vCPUs (Intel Xeon)."]}}